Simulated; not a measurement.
{"formula": "CsLiBr2", "space_group": "P4/nmm", "property": "lattice thermal conductivity", "of": {"temperature_K": 300}, "method": {"name": "the phonons' Boltzmann equation with three-phonon, four-phonon and isotope scattering, and wave-like tunnelling between branches, on forces from r²SCAN+rVV10", "program": "The DFT code, phono3py 4.13 and FourPhonon 1.3, with our own scripts for the force constants", "known_error": "In our tests near 300 K, some in PBEsol, crystals that were too anharmonic for this method or had imaginary modes came out at 0.3 to 4 times the measured value."}, "notes": ["The crystal is taken as perfectly ordered, and any mixing of its elements on one kind of site, as in a solid solution, would usually lower the conductivity, and greatly if their masses differ widely.", "An element's sites are numbered in the order in which the structure lists them.", "Wavevectors q are in the reciprocal axes of the conventional cell.", "The remaining notes are on the crystal's structure and ground state.", "The gap of a halide in r²SCAN+rVV10 is typically 25 to 35% too narrow, by our tests."], "caution": "Some of these results are doubtful; see the notes after them.", "values": {"conductivity_W_per_m_K": null}, "structure": {"origin_choice": 2, "cell": {"a": 5.135, "c": 9.798}, "sites": [["Cs", "2c", 0.25, 0.25, 0.2982], ["Li", "2c", 0.25, 0.25, 0.9157], ["Br", "2a", 0.75, 0.25, 0], ["Br", "2c", 0.25, 0.25, 0.6627]], "relaxed_in": "r²SCAN+rVV10", "starting_structure": "a calculated one from the Materials Project"}, "ground_state": {"method": "r²SCAN+rVV10", "program": "dft", "energy_above_hull_meV_per_atom": 1, "magnetic_order": "none"}, "notes_on_the_results": {"notes": ["The conductivity isn't settled, since at 300 K the calculated widths of its phonons are on average 13.3% of their frequencies, and we trust this perturbation theory only up to 8%. Without four-phonon scattering, whose calculated rates are unsure once they are so high, the mean width would be 7.8%. The fitted force constants give no imaginary phonon.", "The solution itself came to 1.00 W/(m K), as a mean over directions. That and the figures below may be far off, and count as no values. In our tests, crystals that were too anharmonic mostly came out at 0.4 to 0.9 times their measured conductivities, but CuI at 4 times. The force constants were fitted to the forces in 90 randomly displaced supercells, with Born charges found by perturbation theory with r²SCAN.", "By direction, the solution came to 1.19 W/(m K) in the plane of a and b, and 0.64 along c.", "The heat capacity is 1.23 MJ/(m³ K). In displacements as large as classical thermal motion's, the cubic forces are 28% of the harmonic ones. The strongest bonds set that figure, which says little of a loosely held atom. Over all the modes, most of which carry little heat, the phonons' widths are on average 13.3% of their frequencies, and would be 7.8% without four-phonon scattering. Four-phonon collisions make 23% of the scattering of those that carry the heat.", "Half of the heat is carried by phonons below 36 cm⁻¹, and nine tenths below 94, in a spectrum that reaches 378 and whose widest gap runs from 136 to 194. Half is carried by free paths of over 5.4 nm, in modes that hold 4.4% of the heat capacity. Half is carried by phonons that are faster than 1.7 km/s, and half by those that live longer than 3.5 ps. These medians follow whichever modes still carry the heat, so more scattering can raise them.", "By frequency, in steps of 20 cm⁻¹ from zero, the shares of the heat are 25, 32, 22, 7, 5 and 5%, with 3% above 120. By branch, counted from the lowest at each wavevector, the first 6 carry 23, 21, 15, 7, 7 and 2%, and the other 18 together 25%.", "These are the 8 modes with the largest shares of the heat on this mesh of 1,183 wavevectors, each with its number of equivalent wavevectors, its frequency, speed and lifetime, and their joint share: branch 3 at q = (1/13, 0, 1/7), ×8, 17 cm⁻¹, 2.4 km/s, 18 ps, 2.1%; branch 1 at q = (1/13, 0, 0), ×4, 5 cm⁻¹, 1.1 km/s, 110 ps, 1.6%; branch 3 at q = (1/13, 0, 0), ×4, 14 cm⁻¹, 2.6 km/s, 16 ps, 1.4%; branch 2 at q = (1/13, 1/13, 1/7), ×8, 16 cm⁻¹, 2.5 km/s, 12 ps, 1.4%; branch 2 at q = (0, 0, 1/7), ×2, 5 cm⁻¹, 0.97 km/s, 230 ps, 1.2%; branch 1 at q = (0, 0, 1/7), ×2, 5 cm⁻¹, 0.97 km/s, 230 ps, 1.2%; branch 2 at q = (2/13, 1/13, 1/7), ×16, 19 cm⁻¹, 2.1 km/s, 8.5 ps, 1.2%; branch 1 at q = (1/13, 0, 1/7), ×8, 13 cm⁻¹, 2.2 km/s, 13 ps, 1.1%. The modes nearest Γ also stand for the longer waves that the mesh misses, so their shares, and those of the lowest frequencies, depend on the mesh. The four-phonon rates are sampled at random, so the lifetime and share of a mode that is scattered mostly that way can be far off.", "It would be 33% higher without four-phonon scattering, the same with one isotope of each element, and 1% lower by relaxation times, which treat every collision as resisting the flow. Tunnelling between modes gives 14% of it, or 0.14 W/(m K), which is left out of the shares of the heat above. Our own correction for the longest sound waves, which phono3py's mesh samples poorly, gives 5% of the conductivity. In grains of 100 nm, whose walls scatter every phonon, it is 0.91 W/(m K), or 91% as much. That includes 0.14 W/(m K) of tunnelling, which was calculated again with the walls' scattering added to the modes' widths. Of the heat in those grains, tunnelling aside, half is carried below 38 cm⁻¹ and nine tenths below 95, and the lowest three branches carry 55%. With tunnelling, the conductivity within such a grain is 1.09 W/(m K) along a, 1.09 along b and 0.53 along c. Tunnelling isn't calculated again for the mean values without four-phonon scattering and with one isotope of each element, but is held at 0.14 W/(m K).", "By the fitted force constants, the lowest optical mode at Γ is 29 cm⁻¹, moving the atoms mostly perpendicular to c, with 64% of its kinetic energy on Cs and 35% on Br (35% on Br2); and the lowest mode of the waves that double the cell, at Z, is 13 cm⁻¹, moving the atoms mostly perpendicular to c, with 55% of its kinetic energy on Br (30% on Br1 and 26% on Br2) and 42% on Cs. Under 40 cm⁻¹ the fit can be off by tens of cm⁻¹, and can hide a weak instability. A mode can be low because its atoms are heavy, so these shares needn't show which atom is held most loosely.", "At 300 K its phonons are strongly damped. Heat then also shifts their frequencies, which is left out, and can change the value by a third or more.", "A separate calculation of its harmonic spectrum, by frozen waves, found no imaginary mode at its own wavevectors."]}, "run_times": {"this_property": ["Drawing of randomly displaced supercells: 1 s on 4 vCPUs (AMD EPYC).", "r²SCAN+rVV10 single point, 28 runs: from 10 s (24 atoms, 2×2×2 k-mesh) to 18 s (40 atoms, 3 k-points) on 4 vCPUs, summing to 6.4 min.", "r²SCAN+rVV10 single point, 66 runs: from 5 s (40 atoms, 4 k-points) to 11 s (40 atoms, 2×2×2 k-mesh) on 16 vCPUs (AMD EPYC), summing to 9.0 min.", "r²SCAN DFPT permittivity and Born charges with their ground state (8 atoms, 75 k-points, further k-points of its own for the field's response): 12 s on 16 vCPUs (AMD EPYC).", "phono3py and FourPhonon, phonon Boltzmann transport with three-phonon scattering and randomly sampled four-phonon processes, after a fit of force constants to given forces (8 atoms, 1,183 three-phonon q-points): 6.9 min on 16 vCPUs (AMD EPYC).", "Together these used 4.7 vCPU-hours."]}}